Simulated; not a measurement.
{"formula": "Ba5Nb4O15", "space_group": "P-3m1", "property": "electronic permittivity and Born charges", "method": {"name": "HSE06 perturbation theory, with the ions held, on the structure from r²SCAN", "program": "dft", "known_error": "In our tests of HSE06 on 19 crystals without moments, the electronic permittivity was typically 2% from the measured one, and at worst 35% too low."}, "notes": ["The indices and the reflectance, at normal incidence, hold well below the gap and above the vibrations, and the polarisability is by Clausius and Mossotti's relation. A single permittivity is a mean over directions, and the single index and the reflectance follow from the mean electronic permittivity. The principal indices are listed lowest first, and the birefringence is their spread.", "Tensors have x along a and y in the plane of a and b, and a Born tensor is that of the atom at its site's listed position, with a row for each direction of the field. An element's sites are numbered in the structure's order.", "The structure's stability wasn't tested in HSE06.", "The remaining notes are on the crystal's structure and ground state.", "In a wide-gap oxide of Ti, V, Nb, Ta, Mo or W, the gap in r²SCAN is typically 0 to 15% below the measured edge of absorption, by our tests."], "values": {"electronic_permittivity": 4.38, "refractive_index": 2.09, "principal_refractive_indices": [2.012, 2.133, 2.133], "birefringence": 0.121, "reflectance_below_the_gap": 0.125, "electronic_polarisability_Å3_per_formula_unit": 43.7, "electronic_permittivity_tensor": [[4.55, 0, 0], [0, 4.55, 0], [0, 0, 4.05]], "born_charges_e": [{"site": "Ba1", "mean": 2.63, "tensor": [[2.92, 0, 0], [0, 2.92, 0], [0, 0, 2.04]]}, {"site": "Ba2", "mean": 2.74, "tensor": [[2.9, 0, 0], [0, 2.9, 0], [0, 0, 2.43]]}, {"site": "Ba3", "mean": 3.1, "tensor": [[2.9, 0, 0], [0, 2.9, 0], [0, 0, 3.51]]}, {"site": "Nb1", "mean": 5.8, "tensor": [[6.32, 0, 0], [0, 6.32, 0], [0, 0, 4.76]]}, {"site": "Nb2", "mean": 7.16, "tensor": [[7.72, 0, 0], [0, 7.72, 0], [0, 0, 6.03]]}, {"site": "O1", "mean": -2.98, "tensor": [[-1.93, 0, 0], [0, -4.37, -1.79], [0, -1.5, -2.64]]}, {"site": "O2", "mean": -2.42, "tensor": [[-3.01, 0.78, -0.65], [0.78, -2.11, 0.37], [-0.68, 0.39, -2.14]]}, {"site": "O3", "mean": -2.8, "tensor": [[-3.54, 1.0, -1.32], [1.0, -2.39, 0.76], [-1.14, 0.66, -2.46]]}]}, "structure": {"cell": {"a": 5.811, "c": 11.821}, "sites": [["Ba", "1a", 0, 0, 0], ["Ba", "2d", "1/3", "2/3", 0.2083], ["Ba", "2d", "1/3", "2/3", 0.5708], ["Nb", "2c", 0, 0, 0.317], ["Nb", "2d", "1/3", "2/3", 0.8948], ["O", "3e", 0.5, 0, 0], ["O", "6i", 0.1634, 0.8366, 0.3871], ["O", "6i", 0.1696, 0.8304, 0.8082]], "relaxed_in": "r²SCAN", "starting_structure": "a measured one from the Crystallography Open Database"}, "ground_state": {"method": "r²SCAN", "program": "dft", "energy_above_hull_meV_per_atom": 0, "magnetic_order": "none"}, "run_times": {"this_property": ["HSE06 single point (24 atoms, 9 k-points): 23 s on 16 vCPUs (AMD EPYC).", "HSE06 DFPT permittivity and Born charges with their ground state, 2 runs (24 atoms): 6.0 min (9 k-points) and 6.8 min (36 k-points) on 16 vCPUs.", "r²SCAN DFPT permittivity and Born charges with their ground state (24 atoms, 9 k-points): 60 s on 4 vCPUs (AMD EPYC).", "r²SCAN DFPT permittivity and Born charges with their ground state (24 atoms, 36 k-points, 48-point k-mesh for the field's response in a reduced basis): 1.7 min on 16 vCPUs (AMD EPYC).", "Together these used 4.0 vCPU-hours."]}}